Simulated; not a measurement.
{"series": "Mn in place of Ga at the dislocations of GaAs", "what_changes": "the dislocation", "about": "These values are gathered from the members' own records, and the series may have further members that aren't given here. A pair of members is compared in the methods that have both. The methods disagree on it if two put it in opposite orders, each by more than any stated margin, and it's otherwise too close to tell if one is within that margin. Signs are counted likewise. A percentage is null where the mean size is within the margin. Agreement between methods doesn't show that they're right.", "quantities": [{"quantity": "the binding energy at the best place found, with the Fermi level at mid-gap unless a note says otherwise, in eV (positive for attraction)", "methods_and_checks": ["Plane-wave PAW DFT, on periodic arrays of dislocations 1 to 4 nm apart. r²SCAN relaxed the structures, and the other methods are single points. This kind of calculation missed its small check against measurements. In Si, r²SCAN binds neutral O 44% and neutral B 90% more strongly than measured, and neutral Au 53% more weakly, though measurements average over sites. A weaker check of sites, mostly against images of nitride alloys, passed with 9 of 10: in eight cases in GaN, AlN and diamond (four from one experiment) r²SCAN puts the solute on the observed side of the core, as its size alone would, and in GaN it picks the dislocation that gathers more Al, but not the one that gathers more Mg. Binding energies in other hosts, and the charge levels, are unchecked."], "members": [{"member": "30° Shockley partial (As core)", "note": "Its charge is −1 at the core and −1 in the perfect crystal. Its record lists doubts.", "r²SCAN": 0.52, "HSE06": 0.56, "dielectric-dependent r²SCAN hybrid": 0.55}, {"member": "30° Shockley partial (Ga core)", "note": "Its charge is −1 at the core and −1 in the perfect crystal. Its record lists doubts."}, {"member": "90° Shockley partial (As core; double period)", "note": "Its charge is −1 at the core and −1 in the perfect crystal. Its record lists doubts."}, {"member": "90° Shockley partial (Ga core; double period)", "note": "Its charge is +1 at the core and −1 in the perfect crystal. Its record lists doubts.", "HSE06": 0.29}, {"member": "Frank partial of vacancy type (As core)", "note": "Its charge is +1 at the core and −1 in the perfect crystal. Its Fermi level is 58% of the way up the gap. Its record lists doubts.", "r²SCAN": 0.89, "HSE06": 0.99, "dielectric-dependent r²SCAN hybrid": 0.89}, {"member": "Frank partial of vacancy type (Ga core)", "note": "Its charge is −1 at the core and −1 in the perfect crystal. Its record lists doubts.", "r²SCAN": 0.54, "HSE06": 0.61, "dielectric-dependent r²SCAN hybrid": 0.59}, {"member": "Lomer edge dislocation (As core)", "note": "Its charge is −1 at the core and −1 in the perfect crystal. Its Fermi level is 47% of the way up the gap. In r²SCAN the clean cell would itself take up charge at that Fermi level, so the neutral line isn't the true reference there. Its record lists other doubts.", "r²SCAN": 1.03, "HSE06": 1.13, "dielectric-dependent r²SCAN hybrid": 1.12}, {"member": "Lomer edge dislocation (Ga core)", "note": "Its charge is −1 at the core and −1 in the perfect crystal. Its Fermi level is 47% of the way up the gap. In r²SCAN the clean cell would itself take up charge at that Fermi level, so the neutral line isn't the true reference there. Its record lists other doubts.", "r²SCAN": 0.26, "HSE06": 0.32, "dielectric-dependent r²SCAN hybrid": 0.3}, {"member": "perfect screw dislocation (glide set)", "note": "Its charge is −1 at the core and −1 in the perfect crystal.", "r²SCAN": 0.47, "HSE06": 0.52, "dielectric-dependent r²SCAN hybrid": 0.5}, {"member": "perfect 60° dislocation (As core)", "note": "Its charge is −1 at the core and −1 in the perfect crystal. Its record lists doubts.", "r²SCAN": 0.55, "HSE06": 0.61, "dielectric-dependent r²SCAN hybrid": 0.61}, {"member": "perfect 60° dislocation (Ga core)", "note": "Its charge is −1 at the core and −1 in the perfect crystal. Its record lists doubts.", "r²SCAN": 0.57, "HSE06": 0.64, "dielectric-dependent r²SCAN hybrid": 0.62}]}]}